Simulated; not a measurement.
{"formula": "MnSiF6", "space_group": "R-3", "property": "magnetic ordering temperature, exchange couplings and magnons", "method": {"name": "r²SCAN+U (U = 1.7 eV on Mn) fit to collinear orders' energies, with a classical Monte Carlo", "program": "The DFT code and UppASD 6.0.2", "known_error": "On oxides and fluorides with a U it was mostly too low, and came within a quarter of the measured ordering temperature for 7 of 9 in our first test but only 1 of 11 in a second, where it gave 0.1 to 2 times the measured one, and it was far too high for a ferromagnetic iodide."}, "notes": ["These values belong to the calculated collinear order, which may well not be the real one, and another order would have others.", "The couplings are from the energies of collinear orders, with the relaxed crystal held. 20 runs were made, in cells of up to 32 atoms. The k-meshes have 24 to 60 points.", "The magnons are from linear spin-wave theory without anisotropy.", "The Curie–Weiss temperature is much rougher than an ordering temperature, and can have the wrong sign where couplings compete.", "A coupling's neighbours are the number of such pairs that an atom of its first site has, on average.", "With the same couplings, quantum spins S would have mean-field and Curie–Weiss temperatures (S + 1)/S times as large as these classical ones.", "With a U the couplings and magnons may still be too strong. Classical spins order too low, which can hide that in the temperature.", "The remaining notes are on the crystal's structure and ground state.", "In our tests on five chlorides and bromides, the gap in r²SCAN with a U was up to 1.5 eV too narrow. We have tested no fluoride, whose gap may be several eV too narrow.", "r²SCAN+U can choose the wrong magnetic order, or give one to a crystal that really has none."], "caution": "The crystal's structure or ground state is in some doubt; see the notes after the results.", "values": {"neel_temperature_K": 1.2, "mean_field_temperature_K": 1.8, "curie_weiss_temperature_K": -2.0, "model_keeps_the_order": true, "magnon_bandwidth_meV": 0.2, "fastest_magnon_speed_km_per_s": 0.13, "slowest_magnon_speed_km_per_s": 0.05, "mean_spins_with_what_they_induce_μB": {"Mn": 5.0}, "chief_couplings": [{"pair": "Mn–Mn", "distance_Å": 4.99, "neighbours": 6, "spins": "parallel", "J_meV": 0.0}, {"pair": "Mn–Mn", "distance_Å": 5.28, "neighbours": 6, "spins": "opposed", "J_meV": -0.08}, {"pair": "Mn–Mn", "distance_Å": 7.27, "neighbours": 6, "spins": "opposed", "J_meV": 0.0}]}, "structure": {"cell": {"a": 4.994, "c": 13.263}, "sites": [["Mn", "3a", 0, 0, 0], ["Si", "3b", 0, 0, 0.5], ["F", "18f", 0.0429, 0.4062, 0.2404]], "relaxed_in": "r²SCAN+U (U = 1.7 eV on Mn)", "starting_structure": "a calculated one, made by putting other elements into a structure from the Materials Project or the Crystallography Open Database and relaxing it with the learned potential PET-OMat"}, "ground_state": {"method": "r²SCAN+U", "program": "dft", "energy_above_hull_meV_per_atom": 0, "magnetic_order": "antiferromagnetic", "kind_of_order_is_decided_in_this_method": false}, "notes_on_the_results": {"notes": ["They are fitted to E = −Σ J e·e over pairs of unit vectors, so a positive J favours parallel spins. There are 7 couplings, out to 9.3 Å, which take in those of longer bonds. Of the couplings, 4 are too small to tell from none, and taken as none. The fit misses the energies by 0.00 meV per spin, where those energies span 0.49 meV per spin.", "All of one atom's couplings add up to: Mn +0.46 meV. In such a sum each counts as positive where it favours this order. In the model, parallel spins lie 0.49 meV per spin above this order, with the structure held.", "In the model this order is stable against every small turn, so no spiral, canting or other order lies lower.", "The remaining notes are on the crystal's structure and ground state.", "The magnetic order is undecided, since the lowest states are too close to rank with confidence.", "The gap depends on the order: in r²SCAN+U and on the same k-points, another state, with a net moment of 5.0 μB per formula unit, has a gap that is 0.37 eV narrower."]}, "run_times": {"this_property": ["r²SCAN+U single point, 4 runs (spin-polarised): from 8 s (16 atoms, 49 k-points) to 13 s (32 atoms, 25 k-points) on 4 vCPUs (AMD EPYC), summing to 44 s.", "r²SCAN+U single point, 16 runs (spin-polarised): from 6 s (16 atoms, 60 k-points) to 15 s (32 atoms, 36 k-points) on 16 vCPUs (AMD EPYC), summing to 2.8 min.", "UppASD, classical Heisenberg Monte Carlo temperature scan with the model's ground state and spin waves (2 spins and 18 couplings per cell, supercells of some thousands of spins): 27 s on 16 vCPUs (AMD EPYC).", "Together these used 55 vCPU-minutes."]}}